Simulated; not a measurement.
{"formula": "N2H9InP2O8", "space_group": "Fdd2", "property": "spin–orbit splittings at the band edges", "method": {"name": "r²SCAN with spin–orbit coupling", "program": "dft", "known_error": "In our tests on 11 semiconductors with no atom heavier than tellurium, r²SCAN's split-off energies were typically 5% under the measured ones (in Carrier and Wei, arXiv:cond-mat/0403409), while its gaps are usually too narrow, and its spin splittings have had only one test against measurement (Sakano et al., arXiv:1205.3005)."}, "notes": ["The bands, and so the gap, were made self-consistent with spin–orbit coupling, with no atom moved.", "The remaining notes are on the crystal's structure and ground state.", "The gap in r²SCAN is typically 20 to 30% too narrow, by our tests."], "structure": {"cell": {"a": 9.055, "b": 17.661, "c": 9.842}, "sites": [["N", "16b", 0.0759, 0.101, 0], ["H", "8a", 0, 0, 0.7196], ["H", "16b", 0.0232, 0.3742, 0.5242], ["H", "16b", 0.0739, 0.0763, 0.905], ["H", "16b", 0.1606, 0.1395, -0.0059], ["H", "16b", 0.1474, 0.3107, 0.3232], ["In", "8a", 0, 0, 0.3567], ["P", "16b", 0.0339, 0.2988, 0.8758], ["O", "16b", 0.019, 0.1218, 0.3393], ["O", "16b", 0.0775, 0.2521, 0.751], ["O", "16b", 0.0807, 0.0537, 0.7248], ["O", "16b", 0.0905, 0.247, 0.4444]], "relaxed_in": "r²SCAN", "starting_structure": "a measured one from the Crystallography Open Database"}, "values": {"r²SCAN_gap_without_the_coupling_eV": 4.78, "r²SCAN_gap_with_the_coupling_eV": 4.78, "valence_top_at": "Γ", "conduction_bottom_at": "Γ", "valence_spin_splitting_meV": 0, "valence_spin_splitting_coefficient_α_eV_Å": "under 0.05", "conduction_spin_splitting_meV": 0, "conduction_spin_splitting_coefficient_α_eV_Å": "under 0.05"}, "ground_state": {"method": "r²SCAN", "program": "dft", "energy_above_hull_meV_per_atom": 0, "magnetic_order": "none"}, "notes_on_the_results": {"notes": ["Without the coupling, neither edge is a threefold level that lies clear of the other bands, so no split-off energy is given.", "Spins at the valence edge: the band's two branches lie within 1 meV of each other. Near Γ they have no splitting that is linear in k, or one with a coefficient under 0.05 eV Å.", "Spins at the conduction edge: the band's two branches lie within 1 meV of each other. Near Γ they have no splitting that is linear in k, or one with a coefficient under 0.05 eV Å."]}, "run_times": {"this_property": ["r²SCAN+SOC single point with band energies (44 atoms, 32 k-points, with a search for the band edges over many further k-points): 97 s on 16 vCPUs (AMD EPYC)."]}}